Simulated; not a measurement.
{"formula": "Ti5TaSn2", "space_group": "I4/mmm", "property": "magnetic ground state among collinear orders", "method": {"name": "r²SCAN", "program": "dft", "known_error": "On metals with no moment on V to Ni or in an f shell in our tests, it told rightly whether a magnet has a net moment or is an antiferromagnet in 4 of 7, gave moments to 7 of 18 that have no magnetic order, and made weak magnets' moments several times too large. Its competing phases and elements may have used any of our builds. Put on one zero, their energies agreed within 0.13 meV per atom in nine of ten, but about one magnetic run in fifty ended in another state."}, "notes": ["The moments are spins alone, and a site's is that within a sphere whose radius is about 0.4 of its atom's shortest bond.", "A label such as Ti1 counts that element's sites, in the structure's order.", "The values with spin–orbit coupling rest on a further run, with no atom moved and the spins started along c. All the others leave it out.", "r²SCAN can give a metal moments that are too large, or that the real one lacks, and can choose the wrong order."], "caution": "Some of these results are doubtful; see the notes after them.", "structure": {"cell": {"a": 4.857, "c": 12.275}, "sites": [["Ti", "2a", 0, 0, 0], ["Ti", "8g", 0, 0.5, 0.1194], ["Ta", "2b", 0, 0, 0.5], ["Sn", "4e", 0, 0, 0.2496]], "relaxed_in": "r²SCAN", "starting_structure": "a calculated one from the Alexandria database"}, "values": {"magnetic_order": "ferromagnetic", "kind_of_order_is_decided_in_this_method": false, "net_moment_μB_per_formula_unit": 1.3, "magnetisation_T": 0.1, "site_moments_μB": {"Ti1": 0.83, "Ti2": 0.1, "Ta": -0.15}, "spin_polarisation_at_fermi_level_percent": -8, "with_spin_orbit": {"sizes_of_spin_moments_μB": {"Ti": {"from": 0.1, "to": 0.84}}, "net_spin_moment_μB_per_formula_unit": 1.31}, "without_it_on_the_same_k_points": {"sizes_of_spin_moments_μB": {"Ti": {"from": 0.1, "to": 0.83}}, "net_spin_moment_μB_per_formula_unit": 1.32}, "list_of_orders": [{"order": "parallel spins", "energy_meV_per_magnetic_atom": 0}, {"order": "spins opposed in 1/4 of the Ti1–Ti1 pairs at 4.86 Å and 1/4 at 7.03 Å", "energy_meV_per_magnetic_atom": 4.3}, {"order": "spins opposed in all of the Ti1–Ti1 pairs at 4.86 Å and half at 7.03 Å", "energy_meV_per_magnetic_atom": 5.3}, {"order": "spins opposed in half of the Ti1–Ti1 pairs at 4.86 Å and half at 7.03 Å", "energy_meV_per_magnetic_atom": 16.8}]}, "ground_state": {"method": "r²SCAN", "program": "dft", "energy_above_hull_meV_per_atom": 69}, "notes_on_the_results": {"notes": ["By their coarse meshes of k-points, the list's energies can be several meV off.", "The polarisation is averaged over about 0.1 eV, and is negative since it favours the minority spin.", "The magnetic order is undecided, since the lowest states are too close to rank with confidence. One of them has opposed spins and no net moment, and the values are for another.", "This is the lowest state found from six collinear starts. The list's distances and energies, per magnetic atom, are from rougher runs with fewer k-points, on the structure relaxed from parallel spins. With the two compared states relaxed and with the full k-points, the best other state (spins opposed in all of the pairs at 4.86 Å and half at 7.03 Å) lies 2.2 meV per magnetic atom higher. The list leaves out further states, from +18.6 up. The atoms that count as magnetic here are 1/5 of the Ti."]}}